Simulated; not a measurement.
{"series": "Permittivity and gap: rutile TiO₂ with 1 M for Ti in 16 formula units, stress-free", "what_changes": "M", "about": "These values are gathered from the members' own records, and the series may have further members that aren't given here. A pair of members is compared in the methods that have both. The methods disagree on it if two put it in opposite orders, each by more than any stated margin, and it's otherwise too close to tell if one is within that margin. Signs are counted likewise. A percentage is null where the mean size is within the margin. Agreement between methods doesn't show that they're right.", "quantities": [{"quantity": "1000 over the mean static permittivity"}, {"quantity": "the permittivity between fields of ±1 MV/cm along the most polarisable axis", "methods_and_checks": ["DFT in VASP at 0 K, in small ordered cells, from structures that the learned potential PET-MAD proposed. Each functional has its own relaxations. Of the checks against measurements that bear on such cells, r²SCAN+rVV10 passed none and missed 1, as the members' records say. A doped cell is one arrangement in one shape of cell, either of which can decide the sign of a change."], "agreement": {"margin": 8.8, "all methods": {"on_each_pair's_order": {"agree": 21, "disagree": 1, "too_close_to_tell": 6}}}}, {"quantity": "the gap, in eV", "methods_and_checks": ["DFT in VASP at 0 K, in small ordered cells, from structures that the learned potential PET-MAD proposed. Each functional has its own relaxations, but for the hybrids and any G₀W₀, which are on the r²SCAN+rVV10 structures. Of the checks against measurements that bear on such cells, HSE06 passed 1 and missed none, as the members' records say. A doped cell is one arrangement in one shape of cell, either of which can decide the sign of a change."], "agreement": {"margin": 0.02, "all methods": {"on_each_pair's_order": {"agree": 19, "disagree": 5, "too_close_to_tell": 4}}}}]}